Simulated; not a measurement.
{"formula": "Cs2PaI4Cl2", "space_group": "C2/m", "property": "magnetic ordering temperature, exchange couplings and magnons", "method": {"name": "r²SCAN+rVV10 fit to collinear orders' energies, with a classical Monte Carlo", "program": "The DFT code and UppASD 6.0.2", "known_error": "Our tests had too few crystals with such spins to give its error."}, "notes": ["These values belong to the calculated collinear order, which may well not be the real one, and another order would have others.", "The couplings are from the energies of collinear orders, with the relaxed crystal held. 12 runs were made, in cells of up to 36 atoms. The k-meshes have 8 to 18 points.", "The Curie–Weiss temperature is much rougher than an ordering temperature, and can have the wrong sign where couplings compete.", "With the same couplings, quantum spins S would have mean-field and Curie–Weiss temperatures (S + 1)/S times as large as these classical ones.", "The remaining notes are on the crystal's structure and ground state.", "Few compounds of Pa have been made, so a missing competing phase is likelier than usual.", "A partly filled 5f shell has several states in r²SCAN, and a calculation can end in one that is up to 0.1 eV per atom above the lowest, with another gap and another ranking of the magnetic orders.", "r²SCAN puts the filled 5f levels of protactinium too high and the empty ones too low, so the real gap may be much wider than r²SCAN's, as it was by 1.5 to 2 eV in our tests of three dioxides.", "With spin–orbit coupling a gap in r²SCAN+rVV10 is usually too narrow, so it needn't be nearer the real one than the gap without.", "r²SCAN+rVV10 can choose the wrong magnetic order, or give one to a crystal that really has none."], "caution": "Some of these results are doubtful; see the notes after them.", "structure": {"cell": {"a": 13.462, "b": 8.423, "c": 6.688, "beta": 97.75}, "sites": [["Cs", "4i", 0.3418, 0, 0.7069], ["Pa", "2a", 0, 0, 0], ["I", "8j", 0.104, 0.2572, 0.7835], ["Cl", "4i", 0.1503, 0, 0.2887]], "relaxed_in": "r²SCAN+rVV10", "starting_structure": "a calculated one from the Alexandria database"}, "values": {"curie_temperature_K": null}, "ground_state": {"method": "r²SCAN+rVV10", "program": "dft", "energy_above_hull_meV_per_atom": 11, "magnetic_order": "ferromagnetic", "kind_of_order_is_decided_in_this_method": false}, "notes_on_the_results": {"notes": ["Because of the f moments of Pa, none of the figures below is given as a value.", "They are fitted to E = −Σ J e·e over pairs of unit vectors, so a positive J favours parallel spins. There are 3 couplings, out to 8.4 Å, which take in those of longer bonds. The fit misses the energies by 0.00 meV per spin, where those energies span 0.23 meV per spin. The spins are Pa 1.0 μB, by the orders' net moments. Spin–orbit coupling is left out, and the functional describes the f moments of Pa badly, so what follows may be far from the truth. One of the orders lies 0.23 meV per spin below the calculated order.", "The chief couplings in meV, each with the first atom's number of such neighbours: Pa–Pa −0.01 (2 at 6.69 Å), −0.02 (4 at 7.94 Å), −0.08 (2 at 8.42 Å).", "All of one atom's couplings add up to: Pa −0.28 meV.", "Cooled in UppASD, the model ends in a spiral with a period of about 10 Å, 0.24 meV per spin below this order. In that state the Pa–Pa pairs at 7.94 Å that are parallel in this order have a mean cosine of −0.16, and the Pa–Pa pairs at 8.42 Å that are parallel in this order have a mean cosine of −0.94.", "In a classical Monte Carlo (UppASD) the cooled state orders at 0.29 K, against 0.73 K in mean field. That state isn't the collinear order that was calculated. The order's stiffness depends on distant couplings, which stand in for all longer ones, so the Monte Carlo's figure is rough. The Curie–Weiss temperature is −1.1 K for these classical spins.", "The remaining notes are on the crystal's structure and ground state.", "The ground state's moments on protactinium are the spins alone, without the orbital moments that spin–orbit coupling brings. The real moments on protactinium, and their order, may be quite different, or they may vanish.", "The magnetic order is undecided, since the lowest states are too close to rank with confidence.", "The gap depends on the order: in r²SCAN+rVV10 and on the same k-points, another state, with opposed spins and no net moment, has a gap that is 0.06 eV wider."]}, "run_times": {"this_property": ["r²SCAN+rVV10 single point, 12 runs (spin-polarised): from 8 s (18 atoms, 18 k-points) to 56 s (36 atoms, 8 k-points) on 16 vCPUs, summing to 4.1 min.", "UppASD, classical Heisenberg Monte Carlo temperature scan with the model's ground state (1 spin and 4 couplings per cell, supercells of some thousands of spins): 29 s on 16 vCPUs (AMD EPYC).", "Together these used 74 vCPU-minutes."]}}